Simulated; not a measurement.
{"formula": "ScZrZn4", "space_group": "Immm", "property": "plasma frequency and Fermi velocity", "method": {"name": "r²SCAN", "program": "The DFT code and BoltzTraP2 26.3.1", "known_error": "In our tests on 28 metals, its plasma frequencies missed the measured ones by 13% in the median and were mostly too high, most of all in the magnets Fe and FeSn, at 1.7 and 2.6 times the measured."}, "notes": ["BoltzTraP2 interpolated the bands from 832 irreducible k-points. The sums over the Fermi surface are at 300 K, without spin–orbit coupling. The plasma frequency is Drude's, unscreened. All electrons are taken to have one mean free path λ, which isn't calculated. Correlations that make electrons heavier are left out."], "structure": {"cell": {"a": 4.298, "b": 6.377, "c": 7.462}, "sites": [["Sc", "2a", 0, 0, 0], ["Zr", "2d", 0.5, 0, 0.5], ["Zn", "8l", 0, 0.2413, 0.3329]], "relaxed_in": "r²SCAN", "starting_structure": "a calculated one from the Alexandria database"}, "values": {"plasma_frequency_eV": 4.32, "rms_fermi_velocity_1e5_m_per_s": 4.35, "resistivity_times_mean_free_path_1e-16_ohm_m2": 11.9, "lowest_plasma_frequency_eV": 3.94, "highest_plasma_frequency_eV": 4.91, "resistivity_times_mean_free_path_along_best_axis_1e-16_ohm_m2": 8.61, "resistivity_times_mean_free_path_along_worst_axis_1e-16_ohm_m2": 14.8}, "ground_state": {"method": "r²SCAN", "program": "dft", "energy_above_hull_meV_per_atom": 17, "magnetic_order": "none"}, "notes_on_the_results": {"notes": ["The plasma frequency is 4.91 eV along b, 4.06 along c and 3.94 along a, with a root mean square of 4.32. On their own k-mesh, these sums have 0.64 states per eV and atom at the Fermi level.", "The resistivity times λ is 8.61 × 10⁻¹⁶ Ω m² along b, 14.6 along c and 14.8 along a, with a harmonic mean of 11.9."]}, "run_times": {"this_property": ["r²SCAN single point with band energies (6 atoms, 500 k-points, bands at 120 k-points): 16 s on 4 vCPUs (AMD EPYC).", "r²SCAN single point with band energies, 4 runs (6 atoms, 500 k-points): from 9 s (bands at 320 k-points) to 14 s (bands at 832 k-points) on 16 vCPUs (AMD EPYC), summing to 41 s.", "BoltzTraP2, band interpolation and Boltzmann transport, 3 runs (6 atoms, 4 bands): from 5 s (120 irreducible k-points) to 6 s (832 irreducible k-points) on 4 vCPUs (AMD EPYC), summing to 17 s.", "Together these used 13 vCPU-minutes."]}}